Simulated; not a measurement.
{"material": "TiAl₃ on InGaP₂(110)", "family": "metallic compounds on III–V and II–VI semiconductors", "design": {"semiconductor": "InGaP2", "face": "(110)", "contact": "TiAl3"}, "name": "TiAl₃ on InGaP₂(110)", "semiconductor": "InGaP2", "semiconductor_face": "(110)", "contact": "TiAl3", "contact_structure": "D0₂₂", "contact_space_group": "I4/mmm", "spin": "none, so any magnetic order is left out", "terminating_element": null, "segregated_element": null, "method": "Periodic cells of alternating semiconductor and contact, each with two interfaces and its own orientation of the contact, which takes the strain. The learned potential PET-MAD chose each cell's endings and arrangement. Our DFT code then relaxed all but the semiconductor's middle in r²SCAN (PAW, 480 eV). A barrier joins r²SCAN's Fermi level to the bulk's HSE06 band edges through the electrostatic potential in that middle, with spin–orbit coupling in the valence edge. It and the interface energy are means of the cell's two interfaces. The interface energy is against the bulk semiconductor and the strained contact, whose strain energy is the learned potential's, at the chemical potentials given, which are in the middle of any range that is left free, and against the pure element for any added atoms. That with no reservoir has each cell at the potentials that favour it least, of those that the two crystals allow with the difference between the two mixed elements held as given. A relaxation has settled once its forces are under 0.12 eV/Å and the next step promises under 0.03 eV, or once they are under 0.35 eV/Å and two steps have gained under 0.03 eV.", "check_against_measurements": {"summary": "This method failed its comparison with measurements on such contacts. Against 47 published barriers of cleanly laid contacts on III–V crystals, nearly all pure metals and two on an antimony-covered face, it was 0.30 eV off (root mean square), and 0.19 eV too low on average. The difference between two contacts on one crystal was 0.22 eV off, which is worse than the 0.17 eV of predicting none, though the difference between two semiconductors under one metal did beat that. These compounds, the ordered alloys and interface energies are unchecked. So these values are this method's, and aren't known to be a real contact's.", "properties": {}}, "notes": ["every interface is clean and at 0 K; the search lets the outer 3 to 4 Å of each crystal mix, which for a reactive metal can take up most or all of the contact, as that may be only 11 Å thick", "the search is short and can miss the lowest arrangement, and the barriers have no image lowering or band bending", "the k-mesh is shifted to leave out the zone's centre, so states at a band's very edge aren't sampled; a negative barrier means that the Fermi level lies in the band, and its size is rough", "VASP supplied the band edges' small steps from the k-mesh to the true extrema, and the spin–orbit shift", "the two mixed elements' chemical potentials differ as the energies of formation of InP and GaP do, or as nearly as the contact allows", "InGaP₂ is an ordered crystal, which stands for the alloy with equal parts"], "caution": "Some of these results are doubtful; see the notes after them.", "electron_barrier_eV": 0.6, "hole_barrier_eV": 1.14, "hse06_band_gap_eV": 1.73, "interface_energy_J_per_m2": 0.57, "interface_energy_with_no_reservoir_J_per_m2": 1.09, "values_are": "means over the cells", "cells_without_a_result": 0, "barrier_standard_error_eV": 0.19, "barrier_standard_error_is": "from these cells' scatter", "chemical_potentials_against_the_elements_eV": {"In": -0.35, "Ga": -0.64, "P": -0.35, "Ti": -0.87, "Al": -0.29}, "cells": [{"contact_face": "(110)", "contact_strains_percent": [5.7, -6.5], "area_angstrom2": 45.7, "formula": "Al30Ga12In10P26Ti14", "electron_barrier_eV": 0.41, "hole_barrier_eV": 1.33, "interface_energy_J_per_m2": 0.26, "rough_electron_barriers_at_the_semiconductors_upper_and_lower_faces_from_the_field_in_its_middle_eV": [0.29, 0.52], "k_mesh": [6, 4, 1], "largest_force_eV_per_angstrom": 0.069, "relaxation_settled": true, "thickest_mixed_layer_angstrom": 0.0, "contact_atoms": 44, "contact_atoms_over_3.6_angstrom_from_the_semiconductors": 28, "structure_from_the_learned_potential": {"lattice_angstrom": [[0.0, 5.714, 0.0], [-8.004, 0.0, 0.0], [-4.008, -0.084, 38.55]], "species": ["Ti", "Al", "Al", "Ti", "Al", "Al", "Al", "Al", "Ti", "Al", "Ti", "Ti", "P", "P", "P", "P", "Ga", "Ga", "In", "In", "P", "P", "Ga", "P", "Ga", "P", "P", "In", "P", "In", "Ga", "P", "Ga", "P", "P", "In", "P", "In", "Ga", "P", "Ga", "P", "P", "In", "P", "In", "Ga", "P", "Ga", "P", "P", "P", "In", "In", "Ga", "Ga", "P", "P", "P", "P", "Al", "Ti", "Ti", "Ti", "Al", "Al", "Al", "Al", "Ti", "Al", "Ti", "Al", "Al", "Al", "Al", "Al", "Ti", "Ti", "Al", "Al", "Al", "Al", "Al", "Al", "Ti", "Ti", "Al", "Al", "Al", "Al", "Al", "Al"], "cartesian_positions_angstrom": [[-1.991, 2.793, -15.242], [-1.99, 5.651, -15.178], [-5.992, 2.77, -15.172], [-5.994, 5.653, -15.154], [-0.012, 4.205, -13.914], [-3.969, 4.204, -13.916], [-3.945, 1.352, -13.815], [-0.04, 1.353, -13.814], [-5.993, 2.784, -12.406], [-5.994, 5.606, -12.392], [-1.994, 5.551, -12.351], [-1.99, 2.721, -12.336], [-3.97, 4.066, -11.505], [-0.015, 4.065, -11.502], [-5.997, 1.354, -10.257], [-1.992, 1.379, -10.195], [-3.983, 5.796, -9.851], [-0.005, 5.796, -9.849], [-5.998, 2.824, -8.068], [-1.996, 2.843, -8.044], [-3.999, 4.392, -7.962], [0.009, 4.392, -7.961], [-4.002, 0.0, -6.003], [-6.003, 1.308, -6.003], [0.0, 0.0, -6.003], [-2.001, 1.308, -6.003], [-4.002, 4.406, -4.002], [-6.003, 2.857, -4.002], [0.0, 4.406, -4.002], [-2.001, 2.857, -4.002], [-4.002, 0.0, -2.001], [-6.003, 1.308, -2.001], [0.0, 0.0, -2.001], [-2.001, 1.308, -2.001], [-4.002, 4.406, 0.0], [-6.003, 2.857, 0.0], [0.0, 4.406, 0.0], [-2.001, 2.857, 0.0], [-4.002, 0.0, 2.001], [-6.003, 1.308, 2.001], [0.0, 0.0, 2.001], [-2.001, 1.308, 2.001], [-4.002, 4.406, 4.002], [-6.003, 2.857, 4.002], [0.0, 4.406, 4.002], [-2.001, 2.857, 4.002], [-4.002, 0.0, 6.003], [-6.003, 1.308, 6.003], [0.0, 0.0, 6.003], [-2.001, 1.308, 6.003], [-4.006, 4.38, 7.954], [-8.004, 4.38, 7.954], [-6.006, 2.822, 8.051], [-2.003, 2.832, 8.053], [-4.038, 5.765, 9.852], [-7.981, 5.763, 9.853], [-2.009, 1.298, 10.175], [-6.01, 1.374, 10.206], [-4.032, 4.022, 11.485], [-7.981, 4.02, 11.487], [-2.001, 2.678, 12.233], [-6.003, 5.577, 12.304], [-6.004, 2.73, 12.368], [-2.0, 5.493, 12.378], [-7.968, 1.276, 13.768], [-4.042, 1.276, 13.77], [-4.035, 4.178, 13.89], [-7.969, 4.179, 13.89], [-1.999, 2.701, 15.074], [-1.998, 5.571, 15.125], [-6.003, 5.569, 15.197], [-6.0, 2.699, 15.156], [-8.004, 4.134, 16.553], [-3.993, 1.288, 16.506], [-8.009, 1.286, 16.508], [-3.999, 4.131, 16.554], [-2.0, 5.567, 17.884], [-6.001, 2.7, 17.885], [-5.996, 5.565, 17.902], [-1.995, 2.702, 17.867], [-8.005, 1.279, 19.251], [-3.995, 4.135, 19.252], [-8.006, 4.134, 19.252], [-3.996, 1.278, 19.253], [-1.998, 2.7, 20.62], [-6.001, 5.566, 20.626], [-5.996, 2.702, 20.608], [-1.994, 5.565, 20.632], [-8.003, 4.135, 21.951], [-3.999, 1.274, 21.992], [-8.0, 1.275, 21.994], [-3.996, 4.137, 21.953]]}, "structure_relaxed_in_r2scan": {"lattice_angstrom": [[0.0, 5.714, 0.0], [-8.004, 0.0, 0.0], [-4.008, -0.069, 38.545]], "species": ["Ti", "Al", "Al", "Ti", "Al", "Al", "Al", "Al", "Ti", "Al", "Ti", "Ti", "P", "P", "P", "P", "Ga", "Ga", "In", "In", "P", "P", "Ga", "P", "Ga", "P", "P", "In", "P", "In", "Ga", "P", "Ga", "P", "P", "In", "P", "In", "Ga", "P", "Ga", "P", "P", "In", "P", "In", "Ga", "P", "Ga", "P", "P", "P", "In", "In", "Ga", "Ga", "P", "P", "P", "P", "Al", "Ti", "Ti", "Ti", "Al", "Al", "Al", "Al", "Ti", "Al", "Ti", "Al", "Al", "Al", "Al", "Al", "Ti", "Ti", "Al", "Al", "Al", "Al", "Al", "Al", "Ti", "Ti", "Al", "Al", "Al", "Al", "Al", "Al"], "cartesian_positions_angstrom": [[-1.993, 2.784, -15.238], [-1.993, 5.642, -15.202], [-5.995, 2.757, -15.176], [-5.996, 5.634, -15.194], [-0.018, 4.214, -13.941], [-3.969, 4.216, -13.941], [-3.953, 1.327, -13.825], [-0.033, 1.328, -13.826], [-5.995, 2.772, -12.369], [-5.997, 5.607, -12.475], [-1.993, 5.54, -12.349], [-1.994, 2.723, -12.329], [-3.986, 4.091, -11.533], [-0.001, 4.091, -11.533], [-5.996, 1.358, -10.225], [-1.994, 1.384, -10.185], [-3.993, 5.79, -9.86], [0.004, 5.79, -9.86], [-5.999, 2.818, -8.082], [-1.997, 2.843, -8.051], [-4.002, 4.389, -7.953], [0.007, 4.389, -7.952], [-4.002, 0.0, -6.003], [-6.003, 1.308, -6.003], [0.0, 0.0, -6.003], [-2.001, 1.308, -6.003], [-4.002, 4.406, -4.002], [-6.003, 2.857, -4.002], [0.0, 4.406, -4.002], [-2.001, 2.857, -4.002], [-4.002, 0.0, -2.001], [-6.003, 1.308, -2.001], [0.0, 0.0, -2.001], [-2.001, 1.308, -2.001], [-4.002, 4.406, 0.0], [-6.003, 2.857, 0.0], [0.0, 4.406, 0.0], [-2.001, 2.857, 0.0], [-4.002, 0.0, 2.001], [-6.003, 1.308, 2.001], [0.0, 0.0, 2.001], [-2.001, 1.308, 2.001], [-4.002, 4.406, 4.002], [-6.003, 2.857, 4.002], [0.0, 4.406, 4.002], [-2.001, 2.857, 4.002], [-4.002, 0.0, 6.003], [-6.003, 1.308, 6.003], [0.0, 0.0, 6.003], [-2.001, 1.308, 6.003], [-4.008, 4.388, 7.957], [-8.001, 4.388, 7.957], [-6.004, 2.826, 8.059], [-2.002, 2.845, 8.055], [-4.026, 5.76, 9.885], [-7.985, 5.76, 9.885], [-2.003, 1.323, 10.15], [-6.006, 1.384, 10.19], [-4.023, 4.01, 11.505], [-7.986, 4.01, 11.505], [-2.003, 2.637, 12.258], [-6.004, 5.55, 12.313], [-6.004, 2.719, 12.352], [-2.002, 5.422, 12.381], [-7.975, 1.283, 13.777], [-4.033, 1.282, 13.777], [-4.035, 4.163, 13.907], [-7.973, 4.163, 13.908], [-2.002, 2.706, 15.066], [-2.001, 5.572, 15.132], [-6.004, 5.572, 15.174], [-6.004, 2.706, 15.164], [-8.01, 4.136, 16.564], [-3.99, 1.288, 16.508], [-8.015, 1.288, 16.508], [-3.996, 4.135, 16.563], [-2.001, 5.565, 17.874], [-6.003, 2.706, 17.879], [-6.002, 5.567, 17.895], [-2.0, 2.705, 17.87], [-8.007, 1.28, 19.242], [-3.998, 4.135, 19.242], [-8.006, 4.134, 19.243], [-3.996, 1.279, 19.242], [-2.0, 2.704, 20.616], [-6.002, 5.565, 20.614], [-6.001, 2.704, 20.595], [-1.999, 5.565, 20.606], [-8.007, 4.134, 21.929], [-3.997, 1.274, 21.979], [-8.006, 1.274, 21.979], [-3.996, 4.134, 21.929]]}}, {"contact_face": "(001)", "contact_strains_percent": [4.7, -0.4], "area_angstrom2": 91.5, "formula": "Al71Ga27In25P57Ti24", "electron_barrier_eV": 0.79, "hole_barrier_eV": 0.95, "interface_energy_J_per_m2": 0.88, "rough_electron_barriers_at_the_semiconductors_upper_and_lower_faces_from_the_field_in_its_middle_eV": [1.06, 0.51], "k_mesh": [4, 2, 1], "largest_force_eV_per_angstrom": 0.098, "relaxation_settled": true, "thickest_mixed_layer_angstrom": 0.0, "contact_atoms": 95, "contact_atoms_over_3.6_angstrom_from_the_semiconductors": 64, "structure_from_the_learned_potential": {"lattice_angstrom": [[8.004, 0.0, 0.0], [0.0, 11.427, 0.0], [1.833, 4.461, 43.974]], "species": ["Al", "Al", "Al", "Al", "Al", "Al", "Al", "Al", "Al", "Al", "Al", "Al", "Al", "Al", "Al", "Ti", "Al", "Ti", "Ti", "Ti", "Ti", "Ti", "Al", "P", "P", "P", "P", "P", "In", "P", "P", "Ga", "Ga", "Ga", "In", "In", "In", "In", "P", "P", "P", "P", "Ga", "P", "Ga", "P", "Ga", "P", "Ga", "P", "P", "In", "P", "In", "P", "In", "P", "In", "Ga", "P", "Ga", "P", "Ga", "P", "Ga", "P", "P", "In", "P", "In", "P", "In", "P", "In", "Ga", "P", "Ga", "P", "Ga", "P", "Ga", "P", "P", "In", "P", "In", "P", "In", "P", "In", "Ga", "P", "Ga", "P", "Ga", "P", "Ga", "P", "P", "P", "P", "P", "In", "In", "In", "In", "Ga", "Ga", "Ga", "Ga", "P", "P", "P", "P", "P", "P", "P", "P", "In", "In", "In", "In", "Ga", "Ga", "Ga", "Ga", "P", "P", "P", "P", "P", "P", "Al", "Al", "Al", "Al", "Al", "Al", "Al", "Al", "Al", "Al", "Al", "Al", "Ti", "Ti", "Al", "Al", "Al", "Al", "Ti", "Ti", "Ti", "Ti", "Al", "Al", "Al", "Al", "Al", "Al", "Al", "Al", "Al", "Al", "Al", "Al", "Al", "Al", "Ti", "Ti", "Ti", "Ti", "Ti", "Ti", "Al", "Al", "Al", "Al", "Al", "Al", "Al", "Al", "Al", "Al", "Al", "Al", "Al", "Al", "Al", "Al", "Al", "Al", "Ti", "Ti", "Ti", "Ti", "Ti", "Ti", "Al", "Al", "Al", "Al", "Al", "Al"], "cartesian_positions_angstrom": [[0.091, 7.589, -14.752], [4.246, 7.592, -14.756], [0.142, 11.233, -14.77], [2.142, 9.462, -14.732], [6.159, 9.473, -14.729], [0.121, 3.635, -14.702], [4.139, 11.213, -14.709], [2.14, 1.721, -14.699], [6.111, 1.716, -14.698], [4.152, 3.69, -14.614], [2.155, 5.551, -14.616], [6.141, 5.608, -14.517], [0.111, 1.622, -12.874], [0.207, 5.692, -12.784], [4.098, 1.643, -12.795], [4.07, 5.978, -12.675], [4.1, 9.236, -12.536], [6.45, 7.853, -12.475], [6.138, 11.237, -12.481], [2.005, 11.176, -12.459], [2.044, 3.418, -12.446], [6.175, 3.414, -12.415], [1.583, 8.081, -12.35], [7.969, 9.756, -11.757], [4.098, 3.996, -11.325], [0.125, 4.008, -11.149], [1.944, 1.468, -10.472], [6.154, 1.496, -10.456], [4.049, 11.221, -10.249], [5.96, 7.05, -10.148], [2.028, 7.058, -10.121], [0.027, 11.455, -10.0], [4.011, 5.717, -9.71], [7.99, 5.83, -9.702], [1.99, 2.746, -8.12], [6.011, 2.763, -8.109], [6.012, 8.561, -8.058], [2.013, 8.583, -8.044], [8.009, 10.152, -8.01], [4.02, 10.111, -7.961], [0.004, 4.345, -7.89], [3.992, 4.309, -7.883], [8.004, 0.0, -6.003], [6.003, 7.021, -6.003], [8.004, 5.714, -6.003], [6.003, 1.308, -6.003], [4.002, 0.0, -6.003], [2.001, 7.021, -6.003], [4.002, 5.714, -6.003], [2.001, 1.308, -6.003], [8.004, 10.119, -4.002], [6.003, 8.57, -4.002], [8.004, 4.406, -4.002], [6.003, 2.857, -4.002], [4.002, 10.119, -4.002], [2.001, 8.57, -4.002], [4.002, 4.406, -4.002], [2.001, 2.857, -4.002], [8.004, 0.0, -2.001], [6.003, 7.021, -2.001], [8.004, 5.714, -2.001], [6.003, 1.308, -2.001], [4.002, 0.0, -2.001], [2.001, 7.021, -2.001], [4.002, 5.714, -2.001], [2.001, 1.308, -2.001], [8.004, 10.119, 0.0], [6.003, 8.57, 0.0], [8.004, 4.406, 0.0], [6.003, 2.857, 0.0], [4.002, 10.119, 0.0], [2.001, 8.57, 0.0], [4.002, 4.406, 0.0], [2.001, 2.857, 0.0], [8.004, 0.0, 2.001], [6.003, 7.021, 2.001], [8.004, 5.714, 2.001], [6.003, 1.308, 2.001], [4.002, 0.0, 2.001], [2.001, 7.021, 2.001], [4.002, 5.714, 2.001], [2.001, 1.308, 2.001], [8.004, 10.119, 4.002], [6.003, 8.57, 4.002], [8.004, 4.406, 4.002], [6.003, 2.857, 4.002], [4.002, 10.119, 4.002], [2.001, 8.57, 4.002], [4.002, 4.406, 4.002], [2.001, 2.857, 4.002], [8.004, 0.0, 6.003], [6.003, 7.021, 6.003], [8.004, 5.714, 6.003], [6.003, 1.308, 6.003], [4.002, 0.0, 6.003], [2.001, 7.021, 6.003], [4.002, 5.714, 6.003], [2.001, 1.308, 6.003], [8.0, 4.364, 7.943], [3.998, 4.364, 7.943], [3.999, 10.134, 8.004], [8.001, 10.134, 8.004], [1.997, 8.574, 8.015], [5.999, 8.574, 8.015], [1.997, 2.821, 8.044], [5.999, 2.821, 8.044], [7.998, 5.662, 9.897], [3.996, 5.662, 9.897], [3.993, 11.452, 9.998], [7.995, 11.452, 9.997], [5.998, 6.967, 9.996], [1.995, 6.967, 9.996], [5.995, 1.334, 10.112], [1.993, 1.334, 10.112], [7.996, 4.386, 11.893], [3.994, 4.386, 11.893], [3.991, 10.071, 11.911], [7.993, 10.071, 11.911], [1.989, 8.579, 11.966], [5.992, 8.579, 11.966], [5.994, 2.813, 12.241], [1.992, 2.813, 12.241], [7.995, 5.912, 13.66], [3.993, 5.912, 13.66], [3.982, 11.105, 14.035], [7.984, 11.105, 14.035], [5.994, 7.183, 14.112], [1.992, 7.183, 14.112], [5.985, 1.029, 14.165], [1.983, 1.029, 14.165], [7.983, 4.281, 15.361], [3.98, 4.281, 15.361], [3.983, 10.038, 16.432], [7.985, 10.038, 16.432], [5.981, 8.01, 16.473], [1.979, 8.01, 16.473], [5.984, 0.665, 16.56], [1.982, 0.665, 16.56], [5.982, 4.329, 16.794], [1.98, 4.329, 16.794], [3.982, 6.181, 16.869], [7.984, 6.181, 16.869], [7.987, 2.445, 16.88], [3.984, 2.445, 16.88], [5.988, 10.026, 18.48], [1.986, 10.026, 18.479], [3.985, 8.193, 18.659], [7.986, 8.193, 18.659], [7.988, 0.449, 18.673], [3.986, 0.449, 18.673], [5.986, 6.272, 18.725], [1.984, 6.272, 18.725], [5.988, 2.411, 18.73], [1.985, 2.411, 18.73], [3.985, 4.338, 18.915], [7.987, 4.338, 18.915], [1.984, 8.18, 20.783], [1.982, 4.339, 20.878], [1.984, 0.484, 20.782], [5.986, 8.179, 20.784], [5.985, 4.34, 20.879], [5.986, 0.484, 20.783], [3.985, 10.041, 20.785], [3.984, 6.294, 20.86], [3.985, 2.378, 20.86], [7.987, 10.042, 20.786], [7.985, 6.294, 20.862], [7.986, 2.378, 20.861], [7.988, 0.497, 22.928], [7.987, 8.173, 22.934], [7.986, 4.338, 22.953], [3.986, 0.497, 22.927], [3.986, 8.171, 22.931], [3.987, 4.338, 22.949], [1.983, 10.045, 22.932], [1.982, 6.271, 22.956], [1.983, 2.404, 22.95], [5.985, 10.045, 22.937], [5.985, 6.27, 22.959], [5.985, 2.405, 22.951], [7.984, 10.049, 25.07], [7.98, 6.266, 25.051], [7.986, 2.408, 25.039], [3.984, 10.046, 25.062], [3.982, 6.26, 25.046], [3.984, 2.411, 25.036], [1.991, 0.505, 25.069], [1.982, 8.165, 25.086], [1.981, 4.338, 25.045], [5.982, 0.505, 25.072], [5.981, 8.164, 25.094], [5.984, 4.337, 25.056], [5.974, 2.408, 27.187], [5.976, 10.06, 27.285], [5.982, 6.247, 27.204], [2.006, 2.433, 27.16], [1.994, 10.06, 27.267], [1.972, 6.237, 27.166], [7.994, 0.526, 27.157], [7.976, 8.165, 27.194], [7.977, 4.327, 27.109], [3.98, 0.523, 27.171], [3.978, 8.148, 27.179], [3.986, 4.341, 27.107]]}, "structure_relaxed_in_r2scan": {"lattice_angstrom": [[8.004, 0.0, 0.0], [0.0, 11.427, 0.0], [1.85, 4.422, 43.893]], "species": ["Al", "Al", "Al", "Al", "Al", "Al", "Al", "Al", "Al", "Al", "Al", "Al", "Al", "Al", "Al", "Ti", "Al", "Ti", "Ti", "Ti", "Ti", "Ti", "Al", "P", "P", "P", "P", "P", "In", "P", "P", "Ga", "Ga", "Ga", "In", "In", "In", "In", "P", "P", "P", "P", "Ga", "P", "Ga", "P", "Ga", "P", "Ga", "P", "P", "In", "P", "In", "P", "In", "P", "In", "Ga", "P", "Ga", "P", "Ga", "P", "Ga", "P", "P", "In", "P", "In", "P", "In", "P", "In", "Ga", "P", "Ga", "P", "Ga", "P", "Ga", "P", "P", "In", "P", "In", "P", "In", "P", "In", "Ga", "P", "Ga", "P", "Ga", "P", "Ga", "P", "P", "P", "P", "P", "In", "In", "In", "In", "Ga", "Ga", "Ga", "Ga", "P", "P", "P", "P", "P", "P", "P", "P", "In", "In", "In", "In", "Ga", "Ga", "Ga", "Ga", "P", "P", "P", "P", "P", "P", "Al", "Al", "Al", "Al", "Al", "Al", "Al", "Al", "Al", "Al", "Al", "Al", "Ti", "Ti", "Al", "Al", "Al", "Al", "Ti", "Ti", "Ti", "Ti", "Al", "Al", "Al", "Al", "Al", "Al", "Al", "Al", "Al", "Al", "Al", "Al", "Al", "Al", "Ti", "Ti", "Ti", "Ti", "Ti", "Ti", "Al", "Al", "Al", "Al", "Al", "Al", "Al", "Al", "Al", "Al", "Al", "Al", "Al", "Al", "Al", "Al", "Al", "Al", "Ti", "Ti", "Ti", "Ti", "Ti", "Ti", "Al", "Al", "Al", "Al", "Al", "Al"], "cartesian_positions_angstrom": [[0.075, 7.63, -14.689], [4.228, 7.624, -14.705], [0.136, 11.252, -14.747], [2.135, 9.489, -14.69], [6.139, 9.501, -14.698], [0.109, 3.667, -14.688], [4.126, 11.235, -14.687], [2.116, 1.757, -14.692], [6.11, 1.751, -14.692], [4.132, 3.737, -14.581], [2.137, 5.605, -14.556], [6.115, 5.637, -14.529], [0.094, 1.681, -12.914], [0.115, 5.66, -12.801], [4.086, 1.688, -12.838], [4.112, 5.976, -12.65], [4.102, 9.314, -12.508], [6.433, 7.923, -12.44], [6.159, 11.29, -12.42], [1.958, 11.244, -12.398], [2.039, 3.464, -12.43], [6.143, 3.443, -12.406], [1.6, 8.042, -12.361], [7.997, 9.769, -11.848], [4.083, 3.981, -11.299], [0.098, 3.965, -11.155], [1.989, 1.486, -10.422], [6.168, 1.506, -10.422], [4.068, 11.203, -10.262], [5.993, 7.006, -10.156], [2.018, 7.035, -10.142], [0.059, 11.481, -10.031], [4.011, 5.739, -9.713], [7.993, 5.791, -9.679], [2.01, 2.742, -8.11], [6.012, 2.759, -8.106], [6.019, 8.545, -8.082], [2.011, 8.576, -8.067], [8.012, 10.153, -8.041], [4.025, 10.096, -7.971], [0.017, 4.31, -7.864], [4.0, 4.315, -7.887], [8.004, 0.0, -6.003], [6.003, 7.021, -6.003], [8.004, 5.714, -6.003], [6.003, 1.308, -6.003], [4.002, 0.0, -6.003], [2.001, 7.021, -6.003], [4.002, 5.714, -6.003], [2.001, 1.308, -6.003], [8.004, 10.119, -4.002], [6.003, 8.57, -4.002], [8.004, 4.406, -4.002], [6.003, 2.857, -4.002], [4.002, 10.119, -4.002], [2.001, 8.57, -4.002], [4.002, 4.406, -4.002], [2.001, 2.857, -4.002], [8.004, 0.0, -2.001], [6.003, 7.021, -2.001], [8.004, 5.714, -2.001], [6.003, 1.308, -2.001], [4.002, 0.0, -2.001], [2.001, 7.021, -2.001], [4.002, 5.714, -2.001], [2.001, 1.308, -2.001], [8.004, 10.119, 0.0], [6.003, 8.57, 0.0], [8.004, 4.406, 0.0], [6.003, 2.857, 0.0], [4.002, 10.119, 0.0], [2.001, 8.57, 0.0], [4.002, 4.406, 0.0], [2.001, 2.857, 0.0], [8.004, 0.0, 2.001], [6.003, 7.021, 2.001], [8.004, 5.714, 2.001], [6.003, 1.308, 2.001], [4.002, 0.0, 2.001], [2.001, 7.021, 2.001], [4.002, 5.714, 2.001], [2.001, 1.308, 2.001], [8.004, 10.119, 4.002], [6.003, 8.57, 4.002], [8.004, 4.406, 4.002], [6.003, 2.857, 4.002], [4.002, 10.119, 4.002], [2.001, 8.57, 4.002], [4.002, 4.406, 4.002], [2.001, 2.857, 4.002], [8.004, 0.0, 6.003], [6.003, 7.021, 6.003], [8.004, 5.714, 6.003], [6.003, 1.308, 6.003], [4.002, 0.0, 6.003], [2.001, 7.021, 6.003], [4.002, 5.714, 6.003], [2.001, 1.308, 6.003], [8.001, 4.361, 7.941], [3.999, 4.361, 7.941], [3.999, 10.138, 8.007], [8.001, 10.138, 8.007], [1.998, 8.578, 8.025], [6.0, 8.577, 8.025], [1.998, 2.818, 8.055], [6.0, 2.819, 8.055], [7.999, 5.666, 9.899], [3.996, 5.666, 9.899], [3.996, 11.457, 10.013], [7.998, 11.457, 10.013], [5.997, 6.974, 10.0], [1.996, 6.974, 10.0], [5.997, 1.345, 10.126], [1.995, 1.345, 10.126], [7.996, 4.39, 11.891], [3.994, 4.389, 11.891], [3.993, 10.073, 11.923], [7.995, 10.073, 11.922], [1.992, 8.583, 11.974], [5.993, 8.582, 11.974], [5.994, 2.821, 12.266], [1.992, 2.821, 12.266], [7.993, 5.926, 13.657], [3.992, 5.926, 13.657], [3.99, 11.096, 14.072], [7.99, 11.095, 14.072], [5.992, 7.2, 14.123], [1.99, 7.2, 14.123], [5.991, 1.039, 14.17], [1.987, 1.036, 14.17], [7.985, 4.283, 15.358], [3.983, 4.283, 15.359], [3.988, 10.031, 16.462], [7.986, 10.03, 16.462], [5.989, 8.014, 16.482], [1.985, 8.015, 16.481], [5.984, 0.657, 16.573], [1.985, 0.656, 16.573], [5.986, 4.332, 16.818], [1.983, 4.331, 16.818], [3.986, 6.156, 16.907], [7.988, 6.156, 16.907], [7.988, 2.473, 16.904], [3.985, 2.472, 16.904], [5.987, 10.029, 18.505], [1.985, 10.028, 18.506], [3.986, 8.188, 18.663], [7.986, 8.188, 18.664], [7.988, 0.454, 18.661], [3.986, 0.454, 18.663], [5.987, 6.266, 18.742], [1.984, 6.269, 18.742], [5.986, 2.413, 18.745], [1.984, 2.415, 18.744], [3.985, 4.339, 18.93], [7.988, 4.339, 18.93], [1.984, 8.177, 20.791], [1.984, 4.338, 20.863], [1.985, 0.486, 20.782], [5.987, 8.175, 20.79], [5.986, 4.337, 20.866], [5.986, 0.488, 20.783], [3.986, 10.043, 20.785], [3.985, 6.292, 20.86], [3.986, 2.374, 20.851], [7.986, 10.044, 20.785], [7.986, 6.291, 20.86], [7.988, 2.372, 20.851], [7.987, 0.499, 22.92], [7.983, 8.168, 22.937], [7.986, 4.33, 22.95], [3.985, 0.501, 22.922], [3.986, 8.166, 22.934], [3.987, 4.332, 22.947], [1.984, 10.044, 22.919], [1.983, 6.26, 22.945], [1.985, 2.406, 22.933], [5.985, 10.047, 22.919], [5.986, 6.258, 22.948], [5.986, 2.407, 22.938], [7.988, 10.051, 25.054], [7.981, 6.259, 25.047], [7.988, 2.403, 25.025], [3.986, 10.047, 25.051], [3.983, 6.259, 25.042], [3.987, 2.408, 25.026], [1.992, 0.505, 25.057], [1.984, 8.16, 25.071], [1.986, 4.338, 25.035], [5.983, 0.504, 25.064], [5.982, 8.16, 25.078], [5.986, 4.333, 25.043], [5.966, 2.412, 27.178], [5.978, 10.049, 27.275], [5.981, 6.242, 27.191], [2.006, 2.437, 27.144], [1.994, 10.066, 27.267], [1.97, 6.229, 27.146], [7.99, 0.529, 27.12], [7.98, 8.16, 27.139], [7.977, 4.317, 27.061], [3.985, 0.514, 27.148], [3.982, 8.147, 27.144], [3.984, 4.338, 27.057]]}}], "notes_on_the_results": {"notes": ["in cells 1 and 2 the two interfaces together are rich in the semiconductor's anions, as the search could choose among a face's endings and add atoms; a real contact with fewer to draw on could have another barrier", "the search could add or remove atoms at the chemical potentials given, as if from a reservoir, and the interface energy includes what that gained; had the two crystals been their only source, with pure elements left over or the alloy's proportions shifted, the same cells would give 1.09 J/m², or less if those elements reacted in turn"]}, "run_times": ["structure search with the learned potential PET-MAD, 5 runs (92 to 204 atoms): 425 to 1,176 s each on 16 vCPUs (AMD EPYC).", "r²SCAN relaxation in our DFT code, 2 runs (92 to 204 atoms): 79 to 259 s each on 16 vCPUs (Intel Xeon).", "r²SCAN single point in our DFT code (92 atoms): 289 s on 16 vCPUs (AMD EPYC).", "r²SCAN single point in our DFT code (204 atoms): 516 s on 16 vCPUs (Intel Xeon)."]}